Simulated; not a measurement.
{"formula": "CsLiCeBr5", "space_group": "C2/c", "property": "magnetic ground state among collinear orders", "method": {"name": "r²SCAN+U (U = 1 eV on Ce)", "program": "dft", "known_error": "On oxides and halides of Ce and uranium we have tested it on only two measured magnets, which are too few to give its error."}, "notes": ["The moments are spins alone, and a site's is that within a sphere whose radius is about 0.4 of its atom's shortest bond.", "The electrons with a U may settle in several states, and this is the lowest that a search found in this cell. The moment on Ce is the spin alone, without the orbital moment, which opposes the spin and is usually larger.", "In our tests on UO₂, CeO₂ and CeF₃, the gap in r²SCAN+U was about 1 to 3 eV too narrow (against the measured gaps in Chen and Kaltsoyannis, J. Phys. Chem. C 126, 11426, 2022; Lukens et al., Chemical Science, 2023; and Itoh et al., Journal of Luminescence, 2009)."], "caution": "Some of these results are doubtful; see the notes after them.", "values": {"magnetic_order": "antiferromagnetic", "kind_of_order_is_decided_in_this_method": false, "net_moment_μB_per_formula_unit": 0.0, "site_moments_μB": {"Ce": [1.01, -1.01]}, "list_of_orders": [{"order": "the ground state's order (spins opposed in all of the Ce–Ce pairs at 5.45 Å and none at 8.13 Å)", "energy_meV_per_magnetic_atom": -0.2}, {"order": "spins opposed in all of the Ce–Ce pairs at 5.45 Å and all at 8.13 Å", "energy_meV_per_magnetic_atom": -0.2}, {"order": "spins opposed in half of the Ce–Ce pairs at 5.45 Å and all at 8.13 Å", "energy_meV_per_magnetic_atom": -0.1}, {"order": "spins opposed in half of the Ce–Ce pairs at 5.45 Å and none at 8.13 Å", "energy_meV_per_magnetic_atom": -0.1}, {"order": "parallel spins", "energy_meV_per_magnetic_atom": 0}]}, "structure": {"cell": {"a": 9.684, "b": 13.071, "c": 10.9, "beta": 112.55}, "sites": [["Cs", "4e", 0, 0.3504, 0.25], ["Li", "4e", 0, 0.6921, 0.25], ["Ce", "4a", 0, 0, 0], ["Br", "4e", 0, 0.079, 0.25], ["Br", "8f", 0.1048, 0.2031, 0.6074], ["Br", "8f", 0.1944, 0.4257, 0.9252]], "relaxed_in": "r²SCAN+U (U = 1 eV on Ce)", "starting_structure": "a calculated one from the Alexandria database"}, "ground_state": {"method": "r²SCAN+U", "program": "dft", "energy_above_hull_meV_per_atom": 42}, "notes_on_the_results": {"notes": ["By their coarse meshes of k-points, the list's energies can be several meV off.", "The lowest orders that were compared lie within 1 meV per magnetic atom of each other, so in this method the crystal would order only below about 10 K, if at all, unless other pairs of spins couple more strongly.", "The magnetic order is undecided, since the lowest states are too close to rank with confidence. One of them has a net moment of 1.0 μB per formula unit, and the values are for another. Spins are opposed in all of the Ce–Ce pairs at 5.45 Å. The spins form alternating (001) layers, 5.0 Å apart.", "This is the lowest state found from eight collinear starts. The list's distances and energies, per Ce, are from rougher runs with fewer k-points, on the structure relaxed from parallel spins. With the full k-points, and relaxed only where that promised a gain, this state lies 0.2 meV per Ce below parallel spins. Relaxing this order promised next to no gain, so its structure is the one to which the parallel start relaxed. The gap depends on the order: in r²SCAN+U and on the same k-points, another state, with a net moment of 1.0 μB per formula unit, has a gap that is 0.05 eV narrower. The list leaves out further states, from 0.0 up."]}}